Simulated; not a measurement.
{"formula": "KMg4Mn6O15", "space_group": "Im-3m", "property": "band gap", "method": {"name": "HSE06, without phonons or spin–orbit coupling", "program": "dft", "known_error": "In our tests HSE06 and r²SCAN disagreed on which magnets are half-metals, as on Co₂MnSi and Co₂FeSi, and we have no test of one spin's gap against measurement."}, "notes": ["HSE06 exaggerates a metal's splitting of the spins, and can make a half-metal of one that really has no such gap, or no moments.", "The calculation keeps the crystal's symmetry, so it could miss a gap that needs orbitals or charges to order, or atoms to pair.", "The remaining notes are on the crystal's structure and ground state.", "r²SCAN+U can choose the wrong magnetic order, or give one to a crystal that really has none."], "caution": "The crystal's structure or ground state is in some doubt; see the notes after the results.", "values": {"band_gap_eV": 0.0, "gap_of_one_spin_eV": 5.27, "sizes_of_the_largest_moments_within_atomic_spheres_μB": {"Mn": 3.09}}, "structure": {"cell": {"a": 8.274}, "sites": [["K", "2a", 0, 0, 0], ["Mg", "8c", 0.25, 0.25, 0.25], ["Mn", "12d", 0.25, 0, 0.5], ["O", "6b", 0, 0.5, 0.5], ["O", "24h", 0, 0.2691, 0.2691]], "relaxed_in": "r²SCAN+U (U = 1.7 eV on Mn)", "starting_structure": "a calculated one from the Materials Cloud three-dimensional crystals database, as copied in the data set Massive Atomic Diversity"}, "ground_state": {"method": "r²SCAN+U", "program": "dft", "energy_above_hull_meV_per_atom": 0, "band_gap_eV": 0.0, "magnetic_order": "ferromagnetic"}, "notes_on_the_results": {"notes": ["The bands touch, cross or nearly do, so any gap is under 0.05 eV.", "The band edges aren't followed once the gap has closed, so how far the bands overlap or have crossed is unknown.", "It is a half-metal in HSE06: the minority spin has a gap of 5.27 eV, with the Fermi level about 2.8 eV above the gap's lower edge.", "In r²SCAN+U it is a half-metal too.", "The remaining notes are on the crystal's structure and ground state.", "The crystal comes out as a metal with its U, which suits insulators: a U favours moments, and an order of charges or orbitals that would open a gap can be missed."]}, "run_times": {"this_property": ["HSE06 single point with band energies (26 atoms, 4×4×4 k-mesh, bands at 5 k-points, spin-polarised): 82 s on 16 vCPUs (AMD EPYC).", "HSE06 single point with band energies (26 atoms, 4×4×4 k-mesh, bands at 5 k-points, spin-polarised): 64 s on 32 vCPUs (AMD EPYC).", "PBEsol+U single point, 2 runs (26 atoms, 2×2×2 k-mesh, spin-polarised): 8 to 9 s each on 4 vCPUs (AMD EPYC).", "PBEsol+U search for the lowest filling of the orbitals (26 atoms, 2×2×2 k-mesh, spin-polarised, light settings): 8 s on 4 vCPUs (AMD EPYC).", "Together these used 58 vCPU-minutes."]}}